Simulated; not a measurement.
{"case": "Sb in place of N at the interface of AlN on GaN(0001)", "method": "The results below are calculated by density functional theory, and not measured. Each follows the name of its functional. The learned potential PET-MAD relaxed 72 starting structures. From its lowest, r²SCAN in our DFT code (PAW, 500 eV, Gaussian smearing of 0.1 eV) relaxed 5 to 0.02 eV/Å on a shifted 4×4 k-mesh, and gave the listed sites' values on 8×8. The cell keeps the clean superlattice's size. HSE06, also in our DFT code, ran on the whole cell at r²SCAN's structures. Its value is its difference from r²SCAN on 4×4, added to r²SCAN's. Taking that on 3×3 instead moves the energies and shifts that are given by up to 0.01 eV. Band edges are the bulk crystal's in the same functional, placed in the cell by the potential at its atoms. For the lower density, only each region's lowest site, and any undistorted rival of a distorted one, were relaxed again by r²SCAN in a wider cell, with spin where they had it and values on 3×3. The meshes leave a change of under about 0.03 eV between the densities unresolved. A site has spin only where a moment is given. Nothing has spin–orbit coupling.", "check_against_measurements": "Eight partition energies, of B, P and As between Si or Ge and SiGe and of Be and Zn at junctions on GaAs and InP, were compared with values worked out from measured concentrations, after scaling to the measured alloy where that differed. r²SCAN had the preferred side right in all eight and missed them by 0.05 eV (root mean square), and HSE06 by 0.07 eV, against 0.12 eV for guessing no preference. Arsenic was tested only against Ge, and the values on Si are means over two ordered alloys, of which that with 25% Ge gave P no preference. No measurement tested the segregation energies to the interface itself, the shifts, the offsets, any interstitial, any other dopant or host, or any other sort of junction.", "numerical_checks": "In 13 cases at such junctions, r²SCAN single points in VASP came within 0.02 eV of our DFT code's for one segregation energy each and any shift, and a finer k-mesh moved those by up to 0.02 eV. A longer search found no lower site for that energy. In eight more, with Li, Na, Cu, Br, Tl, Pb, Sc and Cd, r²SCAN in VASP came within 0.03 eV.", "limits": "This is one ordered interface at 0 K, with one dopant atom in each cell. It has no steps, dislocations, vacancies, clusters or second phases, which can dominate a real sample, and nothing tests whether so much of the dopant would dissolve.", "interface": "Calculated figures here are r²SCAN's, unless another method is named. The cell is a coherent (0001) superlattice of 23 Å of GaN and 22 Å of AlN, in the wurtzite structure, at r²SCAN's lattice constant of GaN (a = 3.183 Å). The AlN is stretched by 2.4% in the plane. The two interfaces have opposite polarisation charges, and the doped one, in the cell's middle, has the AlN on the Ga-polar face. In the clean cell no carriers screen those charges, so an electron's energy changes by −0.52 eV/nm upwards through the GaN and by +0.58 through the AlN. These fields depend on the layers' thicknesses, and a dopant's carriers can screen them. The atoms and the period were relaxed in r²SCAN from the ideal lattice's sites. No intermixed or stepped interface was tried, and there are no dislocations.", "definitions": "The segregation energy is that of the cell with Sb on the lowest site found at the interface, less that with it on the lowest found in one side's interior, both in place of N. It is negative where the dopant prefers the interface, which reaches from about 4.4 Å under the boundary to 2.5 Å over it. The boundary is the height at which GaN, below, meets AlN. The energies in sites count from that lowest site at the interface. Every cell is neutral and has one dopant, so in an interior too the dopants form a sheet. Its carriers can pass to the other side, 1 to 2 nm away, so that reference isn't a bulk crystal's at a set Fermi level. The shift is the rise that the dopant gives to the bands of AlN against those of GaN, from the electrostatic potential at each side's deep atoms, followed along its slope to the boundary. Only one of the cell's two interfaces is doped. An offset is the edge of AlN less that of GaN. It wasn't tried in place of Ga or Al or as an interstitial, where it may lie lower.", "warnings": ["Some of these results are doubtful; see the notes after them."], "dopant_density_in_1e14_per_cm2": 2.85, "segregation_energy_eV": {"from the interior of GaN": {"r2SCAN": 0.0, "HSE06": 0.0}, "from the interior of AlN": {"r2SCAN": -2.08, "HSE06": -1.85}}, "band_offset_shift_eV": {"r2SCAN": null, "HSE06": null}, "lowest_site_at_the_interface": {"relaxed_in": "r2SCAN", "place": "the fourth atomic layer of GaN", "sort": "in place of N", "height_over_the_boundary_A": -4.5, "neighbours": "4 Ga at 2.32 to 2.37 Å", "replaces_atom": 57}, "partition_energy_eV": {"inside AlN less inside GaN": {"r2SCAN": 2.08, "HSE06": 1.85}}, "band_offsets_eV": {"r2SCAN": {"clean": {"valence": -0.5, "conduction": 1.51}}, "HSE06": {"clean": {"valence": -0.48, "conduction": 1.39}}}, "at_a_lower_density_in_r2SCAN": {"dopant_density_in_1e14_per_cm2": 0.71, "segregation_energy_eV": {"from the interior of GaN": 0.0, "from the interior of AlN": -1.81}, "band_offset_shift_eV": -0.07, "neighbours_at_the_interface": "4 Ga at 2.36 to 2.39 Å"}, "sites": [{"relaxed_in": "r2SCAN", "place": "the interior of GaN", "sort": "in place of N", "height_over_the_boundary_A": -12.2, "neighbours": "4 Ga at 2.32 to 2.37 Å", "replaces_atom": 33, "counts_as_the_interface": false, "energy_eV": {"r2SCAN": 0.0, "HSE06": 0.0}}, {"relaxed_in": "r2SCAN", "place": "the sixth atomic layer of GaN", "sort": "in place of N", "height_over_the_boundary_A": -7.0, "neighbours": "4 Ga at 2.32 to 2.37 Å", "replaces_atom": 49, "counts_as_the_interface": false, "energy_eV": {"r2SCAN": 0.0}}, {"relaxed_in": "r2SCAN", "place": "the fourth atomic layer of GaN", "sort": "in place of N", "height_over_the_boundary_A": -4.5, "neighbours": "4 Ga at 2.32 to 2.37 Å", "replaces_atom": 57, "counts_as_the_interface": true, "energy_eV": {"r2SCAN": 0.0, "HSE06": 0.0}, "band_offset_shift_eV": {"r2SCAN": null, "HSE06": null}}, {"relaxed_in": "r2SCAN", "place": "the second atomic layer of GaN", "sort": "in place of N", "height_over_the_boundary_A": -1.9, "neighbours": "4 Ga at 2.32 to 2.37 Å", "replaces_atom": 65, "counts_as_the_interface": true, "energy_eV": {"r2SCAN": 0.0, "HSE06": 0.0}, "band_offset_shift_eV": {"r2SCAN": null, "HSE06": null}}, {"relaxed_in": "r2SCAN", "place": "the interior of AlN", "sort": "in place of N", "height_over_the_boundary_A": 10.5, "neighbours": "4 Al at 2.32 to 2.38 Å", "replaces_atom": 105, "counts_as_the_interface": false, "energy_eV": {"r2SCAN": 2.08, "HSE06": 1.85}}], "change_in_an_electrons_potential_energy": {"about": "In r²SCAN, with the dopant on that lowest site: the median over the other atoms in slices of 4 Å, against the deep atoms of GaN.", "height_over_the_boundary_A": [-22, -18, -14, -10, -6, -2, 2, 5, 10, 14, 18, 21], "eV": [0.04, 0.02, 0.0, 0.01, 0.2, -0.12, -0.1, -0.07, -0.03, 0.0, 0.03, 0.05]}, "why_null": ["For r²SCAN's shift, HSE06's shift and a shift in sites: the doped cell has a partly filled band or bent bands, so that the shift depends on where it's read."], "structures": {"about": "Cartesian positions in Å, both relaxed in r²SCAN. The doped one has the lowest site at the interface, and began from PET-MAD's relaxed structure. Atoms count from 1.", "cell": [[6.3656, 0.0, 0.0], [-3.1828, 5.5127, 0.0], [0.0, 0.0, 45.472]], "boundary_z": 23.05, "clean": ["N 0.000 1.838 0.713", "N -1.592 4.595 0.713", "N 3.182 1.838 0.712", "N 1.591 4.595 0.713", "Ga 1.591 0.920 1.349", "Ga -0.001 3.676 1.349", "Ga 4.774 0.920 1.349", "Ga 3.182 3.676 1.349", "N 1.591 0.919 3.311", "N -0.001 3.676 3.312", "N 4.774 0.919 3.312", "N 3.182 3.676 3.312", "Ga -0.001 1.838 3.937", "Ga -1.592 4.595 3.937", "Ga 3.182 1.838 3.937", "Ga 1.591 4.594 3.937", "N -0.001 1.838 5.900", "N -1.592 4.594 5.900", "N 3.182 1.838 5.900", "N 1.591 4.594 5.900", "Ga 1.591 0.919 6.526", "Ga -0.001 3.676 6.526", "Ga 4.774 0.919 6.526", "Ga 3.182 3.676 6.526", "N 1.591 0.919 8.490", "N -0.001 3.676 8.490", "N 4.774 0.919 8.490", "N 3.182 3.676 8.490", "Ga -0.001 1.838 9.115", "Ga -1.592 4.594 9.115", "Ga 3.182 1.838 9.115", "Ga 1.591 4.594 9.115", "N -0.001 1.838 11.079", "N -1.592 4.594 11.079", "N 3.182 1.838 11.079", "N 1.591 4.594 11.079", "Ga 1.591 0.919 11.705", "Ga -0.001 3.676 11.705", "Ga 4.773 0.919 11.705", "Ga 3.182 3.676 11.705", "N 1.590 0.919 13.668", "N -0.001 3.676 13.668", "N 4.773 0.919 13.668", "N 3.182 3.676 13.668", "Ga -0.001 1.838 14.294", "Ga -1.593 4.594 14.294", "Ga 3.182 1.838 14.294", "Ga 1.590 4.594 14.294", "N -0.001 1.838 16.258", "N -1.593 4.594 16.258", "N 3.182 1.838 16.258", "N 1.590 4.594 16.258", "Ga 1.590 0.919 16.884", "Ga -0.001 3.675 16.884", "Ga 4.773 0.919 16.884", "Ga 3.181 3.675 16.884", "N 1.590 0.919 18.848", "N -0.001 3.675 18.848", "N 4.773 0.919 18.848", "N 3.181 3.675 18.848", "Ga -0.001 1.838 19.473", "Ga -1.593 4.594 19.473", "Ga 3.181 1.837 19.473", "Ga 1.590 4.594 19.473", "N -0.001 1.837 21.437", "N -1.593 4.594 21.437", "N 3.181 1.837 21.437", "N 1.590 4.594 21.437", "Ga 1.590 0.919 22.066", "Ga -0.001 3.675 22.065", "Ga 4.773 0.918 22.066", "Ga 3.181 3.675 22.066", "N 1.590 0.918 24.035", "N -0.002 3.675 24.034", "N 4.773 0.918 24.034", "N 3.181 3.675 24.034", "Al -0.002 1.837 24.591", "Al -1.593 4.594 24.591", "Al 3.181 1.837 24.591", "Al 1.590 4.594 24.591", "N -0.001 1.837 26.488", "N -1.593 4.593 26.489", "N 3.181 1.837 26.489", "N 1.590 4.593 26.488", "Al 1.590 0.918 27.055", "Al -0.001 3.675 27.055", "Al 4.773 0.918 27.055", "Al 3.182 3.675 27.055", "N 1.590 0.918 28.951", "N -0.001 3.675 28.951", "N 4.773 0.918 28.951", "N 3.182 3.675 28.951", "Al -0.001 1.837 29.517", "Al -1.592 4.594 29.517", "Al 3.182 1.837 29.517", "Al 1.590 4.594 29.517", "N -0.001 1.837 31.413", "N -1.592 4.594 31.413", "N 3.182 1.837 31.413", "N 1.590 4.594 31.413", "Al 1.591 0.919 31.979", "Al -0.001 3.675 31.979", "Al 4.773 0.919 31.979", "Al 3.182 3.675 31.978", "N 1.591 0.919 33.874", "N -0.001 3.675 33.874", "N 4.774 0.919 33.874", "N 3.182 3.675 33.874", "Al -0.001 1.838 34.440", "Al -1.592 4.594 34.440", "Al 3.182 1.838 34.440", "Al 1.591 4.594 34.440", "N -0.001 1.838 36.336", "N -1.592 4.594 36.336", "N 3.182 1.838 36.336", "N 1.591 4.594 36.336", "Al 1.591 0.919 36.902", "Al -0.001 3.676 36.902", "Al 4.774 0.919 36.902", "Al 3.182 3.676 36.902", "N 1.591 0.920 38.798", "N -0.001 3.676 38.798", "N 4.774 0.919 38.798", "N 3.182 3.676 38.798", "Al -0.001 1.838 39.364", "Al -1.592 4.595 39.364", "Al 3.182 1.838 39.364", "Al 1.591 4.595 39.364", "N -0.001 1.838 41.260", "N -1.592 4.595 41.260", "N 3.182 1.838 41.260", "N 1.591 4.595 41.260", "Al 1.591 0.919 41.826", "Al -0.001 3.676 41.826", "Al 4.774 0.919 41.826", "Al 3.182 3.676 41.826", "N 1.591 0.920 43.722", "N -0.001 3.676 43.722", "N 4.774 0.920 43.722", "N 3.182 3.676 43.722", "Al 0.000 1.838 44.286", "Al -1.592 4.595 44.286", "Al 3.182 1.838 44.286", "Al 1.591 4.595 44.287"], "doped": ["N -0.001 1.838 0.664", "N -1.592 4.595 0.664", "N 3.182 1.838 0.664", "N 1.591 4.595 0.663", "Ga 1.591 0.920 1.286", "Ga 0.000 3.676 1.286", "Ga 4.774 0.919 1.286", "Ga 3.182 3.676 1.286", "N 1.591 0.920 3.241", "N 0.000 3.676 3.242", "N 4.773 0.920 3.242", "N 3.182 3.676 3.242", "Ga -0.001 1.839 3.853", "Ga -1.592 4.595 3.853", "Ga 3.182 1.839 3.853", "Ga 1.591 4.595 3.855", "N 0.000 1.838 5.809", "N -1.592 4.596 5.809", "N 3.181 1.838 5.809", "N 1.591 4.595 5.813", "Ga 1.590 0.920 6.423", "Ga -0.003 3.675 6.422", "Ga 4.773 0.922 6.422", "Ga 3.184 3.675 6.422", "N 1.590 0.920 8.379", "N -0.004 3.674 8.379", "N 4.773 0.924 8.379", "N 3.185 3.674 8.379", "Ga 0.001 1.837 8.996", "Ga -1.592 4.597 8.996", "Ga 3.180 1.837 8.996", "Ga 1.590 4.595 8.976", "N 0.003 1.836 10.956", "N -1.592 4.599 10.957", "N 3.178 1.836 10.957", "N 1.590 4.595 10.920", "Ga 1.591 0.920 11.589", "Ga 0.011 3.683 11.550", "Ga 4.773 0.906 11.550", "Ga 3.170 3.683 11.550", "N 1.591 0.919 13.577", "N 0.024 3.690 13.496", "N 4.774 0.890 13.496", "N 3.157 3.690 13.496", "Ga -0.051 1.867 14.103", "Ga -1.592 4.536 14.103", "Ga 3.232 1.867 14.103", "Ga 1.591 4.594 14.215", "N -0.071 1.878 16.040", "N -1.591 4.512 16.040", "N 3.253 1.878 16.040", "N 1.591 4.593 16.220", "Ga 1.591 0.918 16.252", "Ga -0.018 3.665 16.847", "Ga 4.774 0.938 16.847", "Ga 3.200 3.664 16.848", "Sb 1.592 0.917 18.622", "N -0.006 3.670 18.874", "N 4.775 0.925 18.873", "N 3.190 3.670 18.874", "Ga -0.185 1.944 19.696", "Ga -1.591 4.377 19.697", "Ga 3.370 1.943 19.696", "Ga 1.592 4.593 19.507", "N -0.036 1.858 21.638", "N -1.591 4.550 21.638", "N 3.220 1.858 21.638", "N 1.592 4.593 21.531", "Ga 1.592 0.918 22.150", "Ga 0.023 3.687 22.247", "Ga 4.775 0.892 22.247", "Ga 3.161 3.687 22.247", "N 1.592 0.918 24.143", "N 0.010 3.680 24.198", "N 4.775 0.906 24.198", "N 3.173 3.680 24.198", "Al 0.007 1.833 24.718", "Al -1.591 4.601 24.718", "Al 3.176 1.833 24.718", "Al 1.592 4.593 24.754", "N 0.003 1.835 26.610", "N -1.591 4.596 26.610", "N 3.181 1.835 26.610", "N 1.592 4.593 26.633", "Al 1.592 0.918 27.170", "Al -0.002 3.673 27.168", "Al 4.774 0.920 27.168", "Al 3.185 3.673 27.168", "N 1.592 0.918 29.056", "N -0.002 3.673 29.055", "N 4.774 0.920 29.055", "N 3.185 3.673 29.055", "Al 0.000 1.837 29.609", "Al -1.591 4.593 29.609", "Al 3.183 1.837 29.609", "Al 1.592 4.593 29.604", "N 0.000 1.837 31.495", "N -1.591 4.593 31.495", "N 3.183 1.837 31.495", "N 1.592 4.593 31.492", "Al 1.592 0.918 32.048", "Al 0.001 3.675 32.047", "Al 4.774 0.918 32.047", "Al 3.183 3.675 32.047", "N 1.591 0.918 33.935", "N 0.000 3.675 33.934", "N 4.774 0.918 33.934", "N 3.183 3.675 33.934", "Al 0.000 1.837 34.487", "Al -1.591 4.593 34.487", "Al 3.183 1.837 34.487", "Al 1.591 4.593 34.487", "N 0.000 1.837 36.374", "N -1.591 4.594 36.374", "N 3.183 1.837 36.374", "N 1.591 4.594 36.374", "Al 1.591 0.919 36.927", "Al 0.000 3.675 36.927", "Al 4.774 0.919 36.927", "Al 3.183 3.675 36.927", "N 1.591 0.919 38.814", "N 0.000 3.675 38.814", "N 4.774 0.919 38.814", "N 3.183 3.675 38.814", "Al 0.000 1.838 39.367", "Al -1.592 4.594 39.367", "Al 3.183 1.838 39.367", "Al 1.591 4.594 39.367", "N 0.000 1.838 41.254", "N -1.592 4.594 41.254", "N 3.182 1.838 41.254", "N 1.591 4.594 41.254", "Al 1.591 0.919 41.807", "Al 0.000 3.676 41.807", "Al 4.774 0.919 41.807", "Al 3.182 3.675 41.807", "N 1.591 0.919 43.694", "N 0.000 3.676 43.694", "N 4.774 0.919 43.694", "N 3.182 3.676 43.694", "Al -0.001 1.838 44.245", "Al -1.592 4.594 44.245", "Al 3.182 1.838 44.245", "Al 1.591 4.595 44.245"]}, "notes_on_the_results": {"warnings": ["The clean cell has a built-in field, so its band edges are followed to the boundary, and in r²SCAN its offsets change by 0.11 eV for each Å by which that is placed differently.", "In r²SCAN the segregation energy from AlN changes by +0.27 eV at the lower density, so the main value isn't a lone dopant's."]}, "run_times": ["r²SCAN relaxation in our DFT code, 6 runs (144 atoms): 68 to 192 s each on 16 vCPUs (AMD EPYC).", "search of the dopant's sites with the learned potential PET-MAD (144 atoms): 208 s on 16 vCPUs (AMD EPYC).", "r²SCAN single point in our DFT code, 20 runs (144 atoms): 36 to 296 s each on 16 vCPUs (AMD EPYC, Intel Xeon).", "HSE06 single point in our DFT code, 6 runs (144 atoms): 128 to 205 s each on 16 vCPUs (AMD EPYC).", "HSE06 single point in our DFT code, 4 runs (144 atoms): 130 to 161 s each on 32 vCPUs (AMD EPYC).", "r²SCAN relaxation in our DFT code, 4 runs (576 atoms): 143 to 463 s each on 32 vCPUs (AMD EPYC).", "r²SCAN single point in our DFT code, 4 runs (576 atoms): 258 to 626 s each on 32 vCPUs (AMD EPYC).", "r²SCAN band edges of a bulk crystal in our DFT code, 4 runs (4 atoms): 4 to 8 s each on 16 vCPUs (AMD EPYC).", "HSE06 band edges of a bulk crystal in our DFT code, 2 runs (4 atoms): 8 to 10 s each on 16 vCPUs (AMD EPYC)."]}